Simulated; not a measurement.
{"fragment": "BBr", "formula": "BBr", "face": "W(110)", "about": "Part of a network of reactions for the thermal atomic layer deposition of W on itself. The slab was cut from the crystal at rev-vdW-DF2's lattice (a = 3.172 Å), and is 6.7 Å thick, with its lowest 50% of atoms held. In rev-vdW-DF2's tests of this slab with Cl, CO and an adatom, a finer k-mesh than the energies' moved an energy of adsorption by up to 0.04 eV (2.1%), a wider cell (where the site was the same) by 0.010 eV (0.5%), and more held layers by 0.02 eV (0.8%), where the percentages are of those energies' mean size.", "method": "Plane-wave PAW DFT. rev-vdW-DF2 made the structures and vibrations, from starts that learned potentials proposed, and r²SCAN+rVV10, optB88-vdW and RPBE are single points on those structures. optB88-vdW is close kin to rev-vdW-DF2, so their agreement shows little, and RPBE has no dispersion, so it binds large fragments too weakly. A star marks what is adsorbed. Each fragment is alone in its cell on a clean face, where a film that grows is crowded and rough. Energies are electronic, with no zero-point energy unless they say so. The slab is W64, with its lowest 32 atoms held, in a cell of 1.14 nm² by 22.5 Å, with a dipole correction. Its k-mesh is 3×3 for structures and 3×3 for energies, which are extrapolated from a Gaussian smearing of 0.2 eV. Each energy had a search for lower electronic states. rev-vdW-DF2's also tested for a magnet, and the other methods have spin only where it found one. Free molecules and solids were relaxed in rev-vdW-DF2 too, in cells and meshes of their own, and each method has one cutoff for them and the slab. Atoms count as bonded within 1.22 times the sum of their covalent radii plus 0.1 Å, and hollows of different stacking aren't told apart. Wavenumbers are with the slab held still, so by the reduced mass the stretch of a bond to one of its atoms is too low, by up to about half where that atom is much the lighter.", "search": "The learned potential PET-MAD relaxed 40 starts, which were made by docking it at random sites. It then tried 16 changes to the lowest. Another learned potential relaxed 48 more starts. DFT relaxed 5 of the proposed structures.", "known_errors": ["Against 9 binding energies of H, O and small molecules on Ru, Rh and Ir, derived from measurements, the mean absolute error was 0.33 eV (29% of the mean size) in rev-vdW-DF2, 0.49 (43%) in r²SCAN+rVV10, 0.33 (29%) in optB88-vdW and 0.29 (25%) in RPBE. In rev-vdW-DF2, all of them were too strong. RPBE's error is mostly that of NH₃ and two alkanes, which it binds too weakly or not at all. In rev-vdW-DF2, 7 differences between them of over 0.2 eV (0.61 on average) were 25% off, and 100% had the right sign. So rev-vdW-DF2 missed our pass mark (0.2 eV and 25%, with differences under 50% off and 85% right in sign). Trends between faces are barely tested. No measured case had a halogen, a precursor or a large ligand, or was on Mo or a compound.", "A random 75 early fragments were searched again, about three times as hard and from another seed. In rev-vdW-DF2 that found a state over 0.1 eV lower (3% of a mean formation energy) in 6 of them, by at most 0.8 eV. The larger ones among them had had about 50 to 65 starts on PET-MAD, where later ones have 112."], "first_starts_that_became_something_else_on_PET-MAD": {"B* + Br*": 4}, "formation_energy_eV": {"reaction": "BH3(g) + HBr(g) → BBr* + 2 H2(g)", "rev-vdW-DF2": -2.66, "r²SCAN+rVV10": -2.85, "optB88-vdW": -2.55, "RPBE": -2.21, "range": "0.64 eV, 25% of their mean size (0.30 eV without RPBE)", "signs": "agree"}, "in_rev-vdW-DF2": {"bonded": "B to 4 W", "bonds_to_the_slab_Å": {"B1–W(s)": [2.19, 2.2, 2.58, 2.58]}, "own_bonds_Å": {"B1–Br2": 1.94}, "bader_charge_e": -0.67, "bader_charges_e": {"B1": -0.15, "Br2": -0.53}, "work_function_eV": {"clean": 5.02, "with_it": 5.25}, "d_band_centre_of_the_bonded_atoms_when_clean_eV": 0.0, "largest_move_of_a_slab_atom_Å": 0.09, "wavenumbers_cm-1": "28 30 157 225 440 737", "poses_and_their_eV_above_it_on_the_structures_mesh": [["B to 4 W", 0.0], ["B to 4 W; Br to 1 W", 0.02], ["B to 4 W; Br to 1 W", 0.06]], "structure_Å": "B1 0.00 0.00 1.43; Br2 0.00 0.00 3.38; W(s) 0.96 1.36 0.00; W(s) 1.78 -1.26 0.06; W(s) -1.78 1.26 0.06; W(s) -0.96 -1.36 0.00"}, "run_times": ["a search for a fragment's poses with the learned potential PET-MAD (66 atoms): 64 s on 16 vCPUs (AMD EPYC).", "relaxations with a learned potential, and not DFT (66 atoms): 5 s on one shared H100.", "rev-vdW-DF2 relaxation of a slab, 6 runs (64 to 66 atoms): 78 to 504 s each on 16 vCPUs (AMD EPYC, Intel Xeon).", "rev-vdW-DF2 single point on a slab, with a search for lower electronic states, 4 runs (64 to 66 atoms): 35 to 371 s each on 16 vCPUs (AMD EPYC).", "r²SCAN+rVV10 single point on a slab, with a search for lower electronic states, 2 runs (64 to 66 atoms): 110 to 196 s each on 16 vCPUs (AMD EPYC, Intel Xeon).", "optB88-vdW single point on a slab, with a search for lower electronic states, 2 runs (64 to 66 atoms): 75 to 122 s each on 16 vCPUs (AMD EPYC, Intel Xeon).", "RPBE single point on a slab, with a search for lower electronic states, 2 runs (64 to 66 atoms): 36 to 44 s each on 16 vCPUs (AMD EPYC).", "rev-vdW-DF2 force constants of an adsorbate by finite differences in the DFT code (66 atoms): 249 s on 16 vCPUs (AMD EPYC)."]}